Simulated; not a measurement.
{"formula": "DyTaO4", "space_group": "C2/c", "property": "relaxed structure and formation energy", "method": {"name": "r²SCAN", "program": "our DFT code", "known_error": "On compounds of trivalent lanthanides with 4f in the core in our tests, it missed measured volumes by 1.5% and five formation enthalpies by 0.1 eV per atom on average. Its competing phases and elements may have used any of our builds. Put on one zero, their energies agreed within 0.13 meV per atom in nine of ten, but about one magnetic run in fifty ended in another state."}, "notes": ["A learned potential took the relaxation's first steps, and DFT finished it. No distortion of lower symmetry was looked for, except any that an order of spins or orbitals brings, so the crystal may be unstable against one.", "The values with spin–orbit coupling rest on a further run, with no atom moved. All the others leave it out. In our tests on six compounds, our DFT code and VASP differed by 0.01 eV per atom on average in the coupling's effect on the formation energy.", "The hull is built from a list of measured and predicted phases of these elements, in the same method. Most of those were relaxed by a learned potential and then loosely by DFT, which in a few left the potential's cell as it was.", "A label such as O1 counts that element's sites, in the structure's order.", "The formation energy is relative to hcp Dy (taken without spin, though weak 5d moments would lower that metal by about 20 meV per atom in r²SCAN with 4f frozen), bcc Ta and O₂ molecules.", "Dy is calculated as trivalent, with its 4f electrons held in the core, so their moment and levels are left out. Its PAW file is pslibrary's, regenerated with an added f projector that was set by agreement with VASP.", "Holding 4f in the core leaves false steps in formation energy from one lanthanide to the next. In our tests against measurement, and relative to La₂O₃, the sesquioxides in plain r²SCAN are bound too weakly by 0.4 eV for each Pr, 0.25 for Nd and 0.1 for Sm, and too strongly by up to 0.1 for Tb to Er and 0.2 for Tm. Gd's and Lu's, with 4f in the valence, are 0.15 and 0.2 too weak on that scale. The steps are smaller in alloys. The energy above the hull mostly cancels these steps. A frozen 4f shell overstates the lanthanides' contraction. In our r²SCAN tests against measured cells, insulators' volumes were typically 2% too large with Pr or Nd and 1 to 2% too small with Dy to Tm, against 0.5% too large with Y, La or Lu.", "The gap in r²SCAN is usually too narrow, but the 4f levels that are left out, above all Pr's and Tb's, can really lie inside a wide gap, and make the real one narrower still.", "Its values with spin–orbit coupling are our DFT code's without it, plus the changes that VASP finds in r²SCAN, since our DFT code can't add it with our PAW files that hold 4f electrons in the core."], "structure": {"cell": {"a": 6.985, "b": 10.946, "c": 5.058, "beta": 130.72}, "sites": [["Dy", "4e", 0, 0.1312, 0.25], ["Ta", "4e", 0, 0.6022, 0.25], ["O", "8f", 0.1576, 0.2899, 0.6603], ["O", "8f", 0.2432, 0.4686, 0.2117]], "relaxed_in": "r²SCAN", "before_relaxation": {"source": "a calculated one from the Materials Project", "space_group": "C2/c", "cell": {"a": 6.988, "b": 10.948, "c": 5.06, "beta": 130.63}, "sites": [["Dy", "4e", 0, 0.1317, 0.25], ["Ta", "4e", 0, 0.6018, 0.25], ["O", "8f", 0.1582, 0.2897, 0.6608], ["O", "8f", 0.2428, 0.4686, 0.2136]]}}, "values": {"formation_energy_eV_per_atom": -3.582, "energy_above_hull_meV_per_atom": 0, "band_gap_eV": 4.66, "gap_is_direct": false, "least_direct_gap_eV": 4.82, "density_g_per_cm3": 9.23, "volume_Å3_per_atom": 12.21, "magnetic_order_without_4f_moments": "none", "formation_energy_with_spin_orbit_eV_per_atom": -3.565, "band_gap_with_spin_orbit_eV": 4.62, "least_direct_gap_with_spin_orbit_eV": 4.78, "dimensions_of_bonding": 3, "is_polar": false, "nearest_neighbours_Å": {"Ta–O": 1.86, "Dy–O": 2.29}, "neighbours": {"Dy": "8 O at 2.29 to 2.44 Å", "Ta": "6 O (2 at 1.86, 2 at 1.94 and 2 at 2.34 Å) [2 more O at 3.09 Å]", "O1": "1 Ta at 1.86 Å and 2 Dy at 2.29 and 2.36 Å", "O2": "2 Ta at 1.94 and 2.34 Å and 2 Dy at 2.34 and 2.44 Å"}, "shortest_distances_of_other_pairs_Å": {"Ta–Ta": 3.38, "Dy–Ta": 3.51, "Dy–Dy": 3.72}, "lowest_mixture_of_other_formulas": [{"formula": "DyTa3O9", "space_group": "P2_1/m", "share_of_atoms": 0.542, "formation_energy_eV_per_atom": -3.322, "structure_is_by_analogy": true}, {"formula": "Dy3TaO7", "space_group": "C222_1", "share_of_atoms": 0.458, "formation_energy_eV_per_atom": -3.745, "structure_is_from": "the Materials Project"}], "energy_above_that_mixture_meV_per_atom": -67}, "measured": ["The measured effective moment of the f ion is 10.71 μB (quoted by Kelly et al., arXiv:2603.09525, 2026).", "Measured on DyTaO4 (P2/c): volume 12.36 Å³/atom (diffraction)."], "notes_on_the_results": {"notes": ["Through its 8 O, Dy shares edges with 4 Dy and 4 Ta, and corners with 4 Ta. Through its 6 O, Ta shares edges with 4 Dy and 2 Ta, and corners with 4 Dy.", "Another structure of this formula, one from the Materials Project in space group P2/c, lies 4 meV per atom below the crystal, which counts as a tie, and has nearly the same volume.", "The relaxed crystal is itself among the listed phases, one from the Materials Project, and the Materials Project or the COD lists a sample in its space group.", "No moments survive from a start with parallel spins.", "The band gap is indirect, from Γ to a point near k = (0.09, 0.02, 0.36). The least direct gap lies at the zone-boundary point k = (0, 1, 0). Here k is in the reciprocal axes of the conventional cell.", "In VASP's r²SCAN, the gap with spin–orbit coupling is 4.62 eV, against 4.66 eV without it."]}, "run_times": {"relaxation_and_ground_state": ["The learned potential PET-OMat, first guess at the structure, which DFT may not use (12 atoms): 8 s on 4 vCPUs (AMD EPYC).", "Our DFT code, r²SCAN single point, 2 runs (12 atoms): 11 s (75 k-points, spin-polarised) and 12 s (288 k-points) on 4 vCPUs (Intel Xeon).", "Our DFT code, r²SCAN relaxation (12 atoms, 75 k-points, 6 steps): 14 s on 4 vCPUs (Intel Xeon Platinum 8488C).", "Our DFT code, r²SCAN single point with band energies, 3 runs (12 atoms, 75 k-points): from 5 s (bands at 27 k-points) to 14 s (bands at 17 k-points) on 4 vCPUs, summing to 29 s."]}}